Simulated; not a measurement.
{"formula": "BiIn3Te4", "space_group": "Immm", "property": "optical response and colour of a metal", "method": {"name": "r²SCAN+rVV10", "program": "dft", "known_error": "In our tests on 21 metals, its reflectance near 633 nm missed the measured one by 4 percentage points in the median, but by 19 to 28 in copper, TiN and AuAl₂, and in an earlier test by 38 in VN."}, "notes": ["The spectrum is that of independent particles, without local fields or spin–orbit coupling. The free electrons' damping isn't calculated, but taken as 0.1 eV. The transitions between bands are smeared by 0.1 eV, and their lifetimes, which would smooth peaks and dips, are left out.", "A reflectance is a flat surface's at normal incidence, and the colour is that of its mirror reflection in daylight. They and ε are means over polarisations. The film is free-standing and has that mean ε, and the sunlight is AM1.5G. The sphere is far smaller than the wavelength, and a value for a range is a mean over photon energy. The dip is the lowest clear local minimum from 390 to 750 nm, and its place is only rough.", "The lowest plasmon is taken as the first energy at which ε₁ rises through zero with an ε₂ under 2, or under 5 if that zero is sharp. The strongest peak of energy loss can lie far higher. Over 8 eV ε₁ often grazes zero, so the plasmon can be many eV wide, and another zero could have counted. Its energy hasn't been tested against measurement."], "values": {"unscreened_plasma_energy_of_free_electrons_eV": 4.97, "least_unscreened_plasma_energy_over_polarisations_eV": 4.73, "polarisation_of_plasmon_and_onset": "none, as they are those of the mean ε", "lowest_plasmon_eV": 14.13, "interband_onset_eV": null, "reflectance_percent": {"450 nm": 61, "550 nm": 54, "633 nm": 54, "650 nm": 53}, "permittivity_at_633_nm": {"ε1": 1.7, "ε2": 22}, "dip_in_reflectance": {"wavelength_nm": 740, "reflectance_percent": 48}, "interband_ε2": {"0.5 eV": 71, "0.75 eV": 34, "1 eV": 22, "1.25 eV": 13, "1.5 eV": 13, "2 eV": 22, "3 eV": 15, "5 eV": 4.7}, "colour_CIELAB": {"L*": 79, "a*": 1, "b*": -6, "C*": 6}, "sunlight_absorbed_by_an_opaque_piece_percent": 38, "daylight_through_a_10_nm_film_percent": 21, "width_of_hyperbolic_range_eV": 0.0, "absorption_of_a_small_sphere_in_water_um2_per_um3": {"400 to 700 nm": 13, "700 to 1350 nm": 7.2}, "mean_interband_ε2_from_800_to_2500_nm": 26}, "structure": {"cell": {"a": 6.269, "b": 6.312, "c": 12.525}, "sites": [["Bi", "2a", 0, 0, 0], ["In", "2c", 0.5, 0.5, 0], ["In", "4j", 0.5, 0, 0.2508], ["Te", "2b", 0, 0.5, 0.5], ["Te", "2d", 0.5, 0, 0.5], ["Te", "4i", 0, 0, 0.2506]], "relaxed_in": "r²SCAN+rVV10", "starting_structure": "a calculated one from the Alexandria database"}, "ground_state": {"method": "r²SCAN+rVV10", "program": "dft", "energy_above_hull_meV_per_atom": 66, "magnetic_order": "none"}, "notes_on_the_results": {"notes": ["The DFT code found the electrons' ground state again for the spectrum, with its own PAW datasets, at the structure that an earlier build had relaxed. The spectrum's ε₁ includes, at each photon energy, the part from the empty bands above those that are summed, and from the atoms' cores where their datasets allow that.", "The free electrons' plasma energy is 4.97 eV (5.2 along a, 4.7 along b and 5.0 along c). The mean ε₁ first rises through zero at 1.56 eV, but with an ε₂ of 14 that is too damped to count as a plasmon. The lowest zero that is sharp, or has little loss, is the plasmon at 14.13 eV. By axis, the lowest plasmons are: none under 8 eV (a zero at 1.72 eV is too damped) along a, 6.36 eV (a zero at 1.62 eV is too damped) along b and none under 8 eV (a zero at 1.30 eV is too damped) along c.", "Up to 8 eV, the mean ε₂ of the transitions between bands has local peaks of 22 at 2.5 eV and 5.1 at 6.7 eV. It is already over 1 at 0.3 eV, the lowest energy that is looked at, so no onset is given. A clear window, in which it stays under 1 just above the plasmon, is looked for only where the plasmon lies under 5 eV.", "At 633 nm, depending on the polarisation, it reflects 53% along a, 51% along b and 58% along c, a contrast of 7 points.", "Between 0.5 and 5 eV, a small sphere of it in water absorbs with its most prominent peak at 1.54 eV, where its cross-section for each volume is 11 μm² per μm³ and ε is −4.6 + 12i for the polarisation that absorbs most. By 5 eV that cross-section has risen further, to 114. The sphere's plasmon needs ε₁ near −3.5 and a small ε₂.", "From 1.98 eV to 2.45 eV, ε₁ is negative for one polarisation and positive for another, and that is the widest of several such stretches. But to count as hyperbolic it has to be larger in size than ε₂ in both, and no such range is 0.05 eV wide. Within that stretch it comes nearest at 2.32 eV, where ε is −0.69 + 18i along a, 1.8 + 20i along b and −2.2 + 24i along c.", "The remaining notes are on the crystal's structure and ground state.", "The crystal's structure is within 0.1 Å of space group I4/mmm.", "The crystal's relaxation began in space group Pmn2_1 with 16 atoms in the primitive cell, and ended within 0.03 Å of the higher symmetry of space group Immm."]}, "run_times": {"this_property": ["r²SCAN+rVV10 single point with independent-particle optics (8 atoms, 245 k-points, 68 empty bands, k·p interpolation between the k-points): 4.6 min on 16 vCPUs (Intel Xeon)."]}}